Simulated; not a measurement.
{"formula": "K5OBr2Cl", "space_group": "Immm", "property": "spin–orbit splittings at the band edges", "method": {"name": "r²SCAN with spin–orbit coupling", "program": "dft", "known_error": "In our tests on 11 semiconductors with no atom heavier than tellurium, r²SCAN's split-off energies were typically 5% under the measured ones (in Carrier and Wei, arXiv:cond-mat/0403409), while its gaps are usually too narrow, and its spin splittings have had only one test against measurement (Sakano et al., arXiv:1205.3005)."}, "notes": ["The bands, and so the gap, were made self-consistent with spin–orbit coupling, with no atom moved.", "The crystal has an inversion, which with time reversal keeps every level twofold, so no band's spins are split.", "The remaining notes are on the crystal's structure and ground state.", "The gap in r²SCAN+rVV10 is typically 20 to 30% too narrow, by our tests."], "structure": {"cell": {"a": 4.981, "b": 7.193, "c": 15.548}, "sites": [["K", "2a", 0, 0, 0], ["K", "8l", 0, 0.254, 0.3819], ["O", "2b", 0, 0.5, 0.5], ["Br", "4i", 0, 0, 0.2086], ["Cl", "2d", 0.5, 0, 0.5]], "relaxed_in": "r²SCAN+rVV10", "starting_structure": "a calculated one from the Alexandria database"}, "values": {"r²SCAN_gap_without_the_coupling_eV": 1.67, "r²SCAN_gap_with_the_coupling_eV": 1.67, "valence_top_at": "Γ", "conduction_bottom_at": "Γ", "valence_spin_splitting_meV": 0, "valence_spin_splitting_coefficient_α_eV_Å": 0, "conduction_spin_splitting_meV": 0, "conduction_spin_splitting_coefficient_α_eV_Å": 0}, "ground_state": {"method": "r²SCAN+rVV10", "program": "dft", "energy_above_hull_meV_per_atom": 44, "magnetic_order": "none"}, "notes_on_the_results": {"notes": ["Without the coupling, neither edge is a threefold level that lies clear of the other bands, so no split-off energy is given."]}, "run_times": {"this_property": ["r²SCAN single point, 2 runs (9 atoms): 8 s (48 k-points) and 14 s (144 k-points) on 4 vCPUs (Intel Xeon).", "r²SCAN single point with band energies, 2 runs (9 atoms, 48 k-points): 14 s (bands at 42 k-points) and 14 s (bands at 4 k-points) on 4 vCPUs (Intel Xeon).", "r²SCAN+SOC single point with band energies (9 atoms, 48 k-points, with a search for the band edges over many further k-points): 18 s on 16 vCPUs (Intel Xeon).", "Together these used 8.1 vCPU-minutes."]}}